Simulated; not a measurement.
{"formula": "Rb3Cd2MnF9", "space_group": "P-3m1", "property": "Bader charges", "method": {"name": "r²SCAN+U (U = 1.7 eV on Mn), with Bader's analysis of the density", "program": "our DFT code", "known_error": "In our tests on over 100 crystals, our DFT code's and VASP's mean charges of an element differed by 0.01 e in the median, and by about 0.3 e at most, in perchlorates, where our DFT code's match a calculation with all the electrons."}, "notes": ["A Bader charge is not an oxidation state: in a salt it's usually smaller, and in an alloy it also counts how the atoms share the space.", "Our own script averages the atoms' charges, and gives any maximum of the density on a bond between two like atoms of a non-metal or metalloid to those atoms.", "The remaining notes are on the crystal's structure and ground state.", "In our tests on five chlorides and bromides, the gap in r²SCAN with a U was up to 1.5 eV too narrow. We have tested no fluoride, whose gap may be several eV too narrow.", "r²SCAN+U can choose the wrong magnetic order, or give one to a crystal that really has none."], "values": {"mean_charges_e": {"Rb": 0.91, "Cd": 1.49, "Mn": 1.65, "F": -0.82}, "mean_basin_volumes_Å3": {"Rb": 24.8, "Cd": 13.7, "Mn": 9.6, "F": 15.2}}, "structure": {"cell": {"a": 6.157, "c": 7.546}, "sites": [["Rb", "1a", 0, 0, 0], ["Rb", "2d", "1/3", "2/3", 0.3322], ["Cd", "2d", "1/3", "2/3", 0.8262], ["Mn", "1b", 0, 0, 0.5], ["F", "3e", 0.5, 0, 0], ["F", "6i", 0.1619, 0.8381, 0.6602]], "relaxed_in": "r²SCAN+U (U = 1.7 eV on Mn)", "starting_structure": "a calculated one from the Alexandria database"}, "ground_state": {"method": "r²SCAN+U", "program": "our DFT code", "energy_above_hull_meV_per_atom": 0, "magnetic_order": "antiferromagnetic"}, "run_times": {"this_property": ["Our DFT code, r²SCAN+U single point with Bader charges (30 atoms, 72 k-points, spin-polarised): 48 s on 16 vCPUs (Intel Xeon)."]}}